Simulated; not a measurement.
{"formula": "BaMg2Rh", "space_group": "Cmcm", "property": "optical response and colour of a metal", "method": {"name": "r²SCAN", "program": "dft", "known_error": "In our tests on 21 metals, its reflectance near 633 nm missed the measured one by 4 percentage points in the median, but by 19 to 28 in copper, TiN and AuAl₂, and in an earlier test by 38 in VN."}, "notes": ["The spectrum is that of independent particles, without local fields or spin–orbit coupling. The free electrons' damping isn't calculated, but taken as 0.1 eV. The transitions between bands are smeared by 0.1 eV, and their lifetimes, which would smooth peaks and dips, are left out.", "A reflectance is a flat surface's at normal incidence, and the colour is that of its mirror reflection in daylight. They and ε are means over polarisations. The film is free-standing and has that mean ε, and the sunlight is AM1.5G. The sphere is far smaller than the wavelength, and a value for a range is a mean over photon energy.", "The lowest plasmon is taken as the first energy at which ε₁ rises through zero with an ε₂ under 2, or under 5 if that zero is sharp. The strongest peak of energy loss can lie far higher. Over 8 eV ε₁ often grazes zero, so the plasmon can be many eV wide, and another zero could have counted. Its energy hasn't been tested against measurement."], "structure": {"cell": {"a": 4.452, "b": 11.738, "c": 8.066}, "sites": [["Ba", "4c", 0, 0.0475, 0.25], ["Mg", "8f", 0, 0.3204, 0.0641], ["Rh", "4c", 0, 0.7781, 0.25]], "relaxed_in": "r²SCAN", "starting_structure": "a calculated one from the Alexandria database"}, "values": {"unscreened_plasma_energy_of_free_electrons_eV": 3.65, "least_unscreened_plasma_energy_over_polarisations_eV": 2.94, "polarisation_of_plasmon_and_onset": "along c", "lowest_plasmon_eV": 8.43, "interband_onset_eV": null, "reflectance_percent": {"450 nm": 55, "550 nm": 56, "633 nm": 58, "650 nm": 59}, "permittivity_at_633_nm": {"ε1": -6.3, "ε2": 15}, "interband_ε2": {"0.5 eV": 42, "0.75 eV": 40, "1 eV": 22, "1.25 eV": 20, "1.5 eV": 22, "2 eV": 14, "3 eV": 7.8, "5 eV": 3.2}, "plasmonic_quality_−ε1/ε2_at_633_nm": 0.41, "colour_CIELAB": {"L*": 80, "a*": 1, "b*": 1, "C*": 2}, "sunlight_absorbed_by_an_opaque_piece_percent": 41, "daylight_through_a_10_nm_film_percent": 33, "width_of_hyperbolic_range_eV": 0.0, "absorption_of_a_small_sphere_in_water_um2_per_um3": {"400 to 700 nm": 24, "700 to 1350 nm": 6.6}, "mean_interband_ε2_from_800_to_2500_nm": 28}, "ground_state": {"method": "r²SCAN", "program": "dft", "energy_above_hull_meV_per_atom": 26, "magnetic_order": "none"}, "notes_on_the_results": {"notes": ["The free electrons' plasma energy is 3.65 eV (3.7 along a, 2.9 along b and 4.2 along c). The plasmon is given for light polarised along c, where the crystal conducts best. With the transitions between bands, the lowest plasmon lies at 8.43 eV, where that polarisation's ε₁ rises through zero and ε₂, with the free electrons' part, is 1.2. By axis, the lowest plasmons are: 6.70 eV (a zero at 1.19 eV is too damped) along a, none under 8 eV (a zero at 1.14 eV is too damped) along b and none under 8 eV along c.", "For light polarised along c, the ε₂ of the transitions between bands is already over 1 at 0.3 eV, the lowest energy that is looked at, so no onset is given. A clear window, in which it stays under 1 just above the plasmon, is looked for only where the plasmon lies under 5 eV.", "At 633 nm, by axis, ε is −13 + 18i along a, 0.24 + 15i along b and −6.1 + 12i along c. Depending on the polarisation, it reflects 69% along a, 49% along b and 58% along c, a contrast of 20 points.", "The absorption of a small sphere of it in water has no strong, clear peak between 0.5 and 5 eV, but rises to 119 μm² per μm³ by 5 eV. The sphere's plasmon needs ε₁ near −3.5 and a small ε₂.", "From 1.15 eV to 1.98 eV, ε₁ is negative for one polarisation and positive for another, and that is the widest of several such stretches. But to count as hyperbolic it has to be larger in size than ε₂ in both, and no such range is 0.05 eV wide. Within that stretch it comes nearest at 1.32 eV, where ε is 0.79 + 28i along a, 4.2 + 16i along b and −8.8 + 19i along c."]}, "run_times": {"this_property": ["r²SCAN single point with independent-particle optics (8 atoms, 288 k-points, 79 empty bands): 31 min on 4 vCPUs (AMD EPYC)."]}}